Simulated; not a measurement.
{"formula": "Ag4ZnGa7", "space_group": "P-3m1", "property": "plasma frequency and Fermi velocity", "method": {"name": "r²SCAN", "program": "The DFT code and BoltzTraP2 26.3.1", "known_error": "In our tests on 28 metals, its plasma frequencies missed the measured ones by 13% in the median and were mostly too high, most of all in the magnets Fe and FeSn, at 1.7 and 2.6 times the measured."}, "notes": ["BoltzTraP2 interpolated the bands from 7530 irreducible k-points. The sums over the Fermi surface are at 300 K, without spin–orbit coupling. The plasma frequency is Drude's, unscreened. All electrons are taken to have one mean free path λ, which isn't calculated. Correlations that make electrons heavier are left out."], "values": {"plasma_frequency_eV": 7.35, "rms_fermi_velocity_1e5_m_per_s": 11.0, "resistivity_times_mean_free_path_1e-16_ohm_m2": 10.5, "lowest_plasma_frequency_eV": 5.56, "highest_plasma_frequency_eV": 8.1, "resistivity_times_mean_free_path_along_best_axis_1e-16_ohm_m2": 8.85, "resistivity_times_mean_free_path_along_worst_axis_1e-16_ohm_m2": 16.9}, "structure": {"cell": {"a": 3.03, "c": 25.569}, "sites": [["Ag", "2d", "1/3", "2/3", 0.1636], ["Ag", "2d", "1/3", "2/3", 0.4148], ["Zn", "1a", 0, 0, 0], ["Ga", "1b", 0, 0, 0.5], ["Ga", "2c", 0, 0, 0.2474], ["Ga", "2d", "1/3", "2/3", 0.6691], ["Ga", "2d", "1/3", "2/3", 0.9204]], "relaxed_in": "r²SCAN", "starting_structure": "a calculated one from the Alexandria database"}, "ground_state": {"method": "r²SCAN", "program": "dft", "energy_above_hull_meV_per_atom": 65, "magnetic_order": "none"}, "notes_on_the_results": {"notes": ["The plasma frequency is 8.10 eV in the ab plane and 5.56 along c, with a root mean square of 7.35. On their own k-mesh, these sums have 0.29 states per eV and atom at the Fermi level.", "The resistivity times λ is 8.85 × 10⁻¹⁶ Ω m² in the ab plane and 16.9 along c, with a harmonic mean of 10.5."]}, "run_times": {"this_property": ["r²SCAN single point with band energies, 20 runs (12 atoms, 338 k-points): from 8 s (bands at 54 k-points) to 40 s (bands at 941 k-points) on 16 vCPUs (AMD EPYC), summing to 9.2 min.", "BoltzTraP2, band interpolation and Boltzmann transport, 5 runs (12 atoms, 11 bands): from 18 s (348 irreducible k-points) to 66 s (2,114 irreducible k-points) on 4 vCPUs, summing to 2.6 min.", "BoltzTraP2, band interpolation and Boltzmann transport (12 atoms, 11 bands, 7,530 irreducible k-points): 5.1 min on 32 vCPUs (AMD EPYC).", "Together these used 5.3 vCPU-hours."]}}